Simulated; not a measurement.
{"film": "amorphous InGaZnO₄", "defect": "one added H", "method": "Plane-wave PAW DFT in VASP 6.6.1, with the potentials In_d, Ga_d_GW, Zn, O and H, at 450 eV, in a periodic amorphous cell of about 72 metal atoms, made self-consistent at the one k-point (¼, ¼, ¼). Each run begins with a rough one in PBEsol, which in a charged cell gives a BRMIX warning, as it starts from neutral atoms. Every run is a single point at a structure that r²SCAN relaxed in our DFT code, in a cell that a learned potential had quenched. A defect's structure is a minimum from a search about one site. It needn't be the lowest there, nor its charge the stable one. The cell has one defect for about 100 O, and a uniform background cancels any charge. Its O are matched to the perfect film's by the least movement, which also names any vacant site, and a distance from the defect is from the nearest of that site and its H. r²SCAN and LAK are meta-GGAs, and HSE06 is a screened hybrid. A quadrupole coupling, as NMR sees it, is C_Q = eQV_zz/h, where V_zz is the largest principal value in size of the electric field gradient at the nucleus, with the atoms at rest and no spin. η is that tensor's asymmetry, from 0 to 1, and near 1 the sign of C_Q means little. Q is 2.85783 for ²H, −25.58 for ¹⁷O, 772 for ¹¹⁵In, 107 for ⁷¹Ga and 122 for ⁶⁷Zn, in mb (Pyykkö, Mol. Phys. 116, 1328, 2018), the last good to 8%. The cores are frozen, so their polarisation is left out. The atoms described are any H, any hydroxyl's O, the nearest metal to any H on metal and, where electrons are trapped, the nearby metal or pair of metals whose spheres gain most s electrons in r²SCAN. Beside an H, those must also match the metals that hold the electrons in our DFT code. If that leaves no O or no metal, the most changed one is added, which is that within 4 Å whose 1s level the defect moves most, up or down. In, Ga and Zn count as bonded to O within 2.65, 2.35 and 2.5 Å, and to H within 2.45, 2.2 and 2.25, and H to O within 1.3.", "film's_making": "The film is modelled by 8 cubic, periodic and stoichiometric cells of 168 atoms, with no surface and no hydrogen of their own. A learned potential cooled each from a melt, at 10 K/ps from 1,900 to 700 K, at no pressure. r²SCAN relaxed the cells to zero pressure, though a cube keeps a shear stress of about 1 GPa, and aged them: it put a vacancy (neutral, and +2) or a proton at each O, or a hydride beside each metal atom, relaxed, undid that and relaxed again, and kept any form that was over 0.04 eV lower with no O–O or metal–metal bond. A wider search can still find lower ones. A sputtered or ALD film isn't made so, and its structure may differ.", "known_errors": "Against PySCF's r²SCAN with all electrons in 11 small molecules, the gradients at In, Ga and Zn were on average 10 to 12% too small with the usual potentials, and 2 to 4% with semicore ones, which free the next s and p shells. With either they were about 4% too small at O, and 3% too large at H. In four cells of amorphous InGaZnO₄, semicore potentials raised In's by 10%, Ga's by 9% and Zn's by 4%. No value here is corrected for that. In five defects' cells with the usual potentials, a cutoff of 600 eV or four k-points moved an element's in r²SCAN by under 1% on average. No larger cell was tried, and no second code has repeated a film.", "lab_check": "Against seven measured couplings of Zn, Ga and O in crystalline oxides and hydroxides, r²SCAN's median miss was 20%, which misses our bar of 15%, LAK's 20% and HSE06's 18%. r²SCAN's were 20 to 26% too small at three Ga, 43% at the one Zn, and up to 17% too large at three O. With semicore potentials, which we tried afterwards, its median miss was 18%. We found none at In or H, or in a film.", "series": "Quadrupole couplings: added H atoms in amorphous InGaZnO₄", "cell": {"name": "cell 4, site 130", "atoms_with_no_defect": "In24 Ga24 Zn24 O96", "side_Å": 12.96, "film's_density_g/cm³": 5.84}, "charge": "−1", "hydrogen_is": "a hydroxyl", "atoms_within_4_Å_of_the_defect_or_described_below,_by_their_numbers_in_this_cell,_xyz_in_Å": "H 168: 0.00 0.00 0.00; O 107: 0.87 0.44 0.21; O 120: -1.49 -0.83 -0.13; Zn 59: -2.13 0.98 -0.50; Zn 70: 1.03 0.06 2.27; Zn 55: 1.49 1.94 -0.90; In 3: 2.40 -0.95 -0.47; Ga 29: -1.82 -1.38 1.60; O 161: 1.10 -1.53 -2.23; O 130: -0.81 -0.37 2.82; In 15: -1.02 -2.26 -1.74; O 144: 1.86 -1.83 1.53; O 152: 0.03 -3.29 -0.23; O 99: -2.06 1.16 -2.50; O 115: 3.08 0.91 -1.56; O 124: 0.42 2.97 -2.04; Ga 32: -1.97 3.00 0.68; O 166: 2.15 1.71 2.56; In 19: 0.55 -3.52 1.81", "about_this_form": ["In r²SCAN this form's highest filled level lies over the conduction edge or within 0.3 eV of it, so in a larger cell the band may take its electrons.", "Its H is bonded as at charge +1, and metals nearby trap the two further electrons. Except in Ga-rich films with no In, such forms nearly always lie over their site's form at +1 in HSE06, even with the Fermi level at the conduction edge."], "nuclei": [{"nucleus": "²H of atom 168", "is": "a hydroxyl's H", "neighbours_(and_how_many_O_each_metal_has)": "nearest O at 0.993 and 1.71 Å; its O has Zn at 1.97 Å (4 O), Zn at 2.10 Å (5 O), In at 2.18 Å (6 O)", "C_Q_MHz": {"r²SCAN": 0.207, "LAK": 0.205, "HSE06": 0.207}, "η": {"r²SCAN": 0.02, "LAK": 0.02, "HSE06": 0.02}}, {"nucleus": "¹⁷O of atom 107", "is": "a hydroxyl's O", "neighbours_(and_how_many_O_each_metal_has)": "Zn at 1.97 Å (4 O), Zn at 2.10 Å (5 O), In at 2.18 Å (6 O); H at 0.993 Å", "from_the_defect_Å": 0.99, "in_the_perfect_film": "Zn at 1.87 Å (3 O), Zn at 1.96 Å (4 O), Zn at 2.13 Å (5 O), In at 2.18 Å (6 O)", "moved_from_there_Å": 0.21, "in_the_perfect_film_in_r²SCAN": {"C_Q_MHz": -2.34, "η": 0.9}, "C_Q_MHz": {"r²SCAN": -4.44, "LAK": -4.71, "HSE06": -4.47}, "η": {"r²SCAN": 0.3, "LAK": 0.26, "HSE06": 0.28}}, {"nucleus": "⁷¹Ga of atom 32", "is": "a metal with a share of the trapped electrons", "neighbours": "O at 1.86, 1.87 and 1.99 Å; nearest metal Zn at 2.34 Å", "from_the_defect_Å": 3.66, "in_the_perfect_film": "O at 1.81, 1.82, 1.87 and 1.88 Å; nearest metal In at 3.01 Å", "moved_from_there_Å": 0.42, "s_electrons_gained_in_r²SCAN": 0.12, "in_the_perfect_film_in_r²SCAN": {"C_Q_MHz": 15.7, "η": 0.94}, "C_Q_MHz": {"r²SCAN": 26.2, "LAK": 27.0, "HSE06": 27.3}, "η": {"r²SCAN": 0.41, "LAK": 0.48, "HSE06": 0.46}}, {"nucleus": "⁶⁷Zn of atom 59", "is": "a metal with a share of the trapped electrons", "neighbours": "O at 1.96, 2.02 and 2.05 Å; nearest metal Ga at 2.34 Å", "from_the_defect_Å": 2.4, "in_the_perfect_film": "O at 1.87, 1.90 and 1.91 Å; nearest metal Zn at 2.94 Å", "moved_from_there_Å": 1.29, "s_electrons_gained_in_r²SCAN": 0.06, "in_the_perfect_film_in_r²SCAN": {"C_Q_MHz": 53.4, "η": 0.22}, "C_Q_MHz": {"r²SCAN": -16.9, "LAK": -18.0, "HSE06": -18.7}, "η": {"r²SCAN": 0.24, "LAK": 0.23, "HSE06": 0.21}}], "other_atoms_within_4_Å": {"columns": "the atom (and its neighbours), its distance from the defect in Å, C_Q in MHz in the perfect film in r²SCAN, the same here in r²SCAN, LAK and HSE06, and η here in r²SCAN", "rows": ["O 120 (InGaZn, was In2GaZn) 1.71 -2.89 3.91 3.71 4.07 0.86", "Zn 70 (5 O) 2.49 -16.2 14.3 14.7 14.6 0.63", "Zn 55 (4 O) 2.61 22.3 22.1 22.4 22.4 0.64", "In 3 (6 O) 2.63 153 187 184 196 0.47", "Ga 29 (4 O) 2.79 14.6 14.0 14.3 14.7 0.74", "O 161 (In3Ga) 2.92 1.76 1.86 1.85 1.91 0.32", "O 130 (Ga2Zn) 2.96 5.38 5.00 4.65 5.21 0.67", "In 15 (6 O) 3.02 -261 -203 -203 -214 0.59", "O 144 (In2GaZn) 3.03 2.30 1.81 1.69 1.92 0.83", "O 152 (In3) 3.30 4.75 4.39 3.93 4.71 0.39", "O 99 (GaZn3, was GaZn2) 3.44 4.12 -3.72 -3.58 -3.93 0.62", "O 115 (InZn3) 3.57 3.17 2.92 2.64 3.11 0.67", "O 124 (Ga2Zn) 3.63 3.70 4.33 3.96 4.52 0.32", "O 166 (InGaZn) 3.75 5.10 -5.10 -4.78 -5.26 0.92", "In 19 (5 O) 3.99 107 109 107 115 0.31"]}, "run_times": ["r²SCAN ground state, with core levels and field gradients, in VASP, 2 runs (168 to 169 atoms): 486 to 1,881 s each on 16 vCPUs (AMD EPYC, Intel Xeon).", "LAK ground state, with core levels and field gradients, in VASP (169 atoms): 973 s on 16 vCPUs (AMD EPYC).", "HSE06 ground state, with core levels and field gradients, in VASP (169 atoms): 2,700 s on 16 vCPUs (AMD EPYC)."]}